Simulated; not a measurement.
{"material": "amorphous Dy₀.₈Al₀.₂O₁.₅ on monolayer MoS₂", "family": "amorphous insulators on monolayer channels", "design": {"channel": "MoS2", "host": "Dy", "guest": "Al", "share": 0.2, "nitrogen": 0}, "what": "one periodic stack of amorphous Dy₀.₈Al₀.₂O₁.₅ and monolayer MoS₂, with two interfaces", "formula": "Al9Dy35Mo12H8O70S24", "method": "A stack is periodic, with one perfect trigonal prismatic sheet of 12 formula units between the two faces of a film of the insulator. The film was melted and quenched alone by the learned potential PET-MAD, with every mass set to 25 u, and four hydrogens on each face, which extra anions balance (two H₂O in an oxide). Restraints kept it within 21 Å, the anions apart, and each hydrogen on an anion near its face. That potential, with D3's dispersion, laid the sheet on the film and set the stack's height. Then r²SCAN+rVV10 relaxed its atoms for up to about eight steps at Γ, and r²SCAN at one other k-point lined up the sheet and the film's middle by the potentials at their atoms. The insulator's edges are medians over 6 cells of the glass alone, which PET-MAD quenched and r²SCAN relaxed. They are from PBE0 with 1/ε∞ of exact exchange, in one snapshot of PET-MAD's zero-point and 300 K vibrations. The sheet is cut from the 2H crystal, as r²SCAN+rVV10 relaxes that. Its edges are the free sheet's in HSE06, each moved as spin–orbit coupling moves r²SCAN's. The code is our DFT code, but for the crystal, the spin–orbit shifts and the glass's ε∞, which are VASP's.", "check_against_measurements": {"summary": "This method failed its check, against 20 barriers for holes by photoemission on MoS₂ and WS₂ of one or more layers. A change of insulator was 1.31 eV off (root mean square), where 0.5 was allowed and predicting no change gives 1.28. The values were 1.0 eV off, and the worst, one each of TiO₂ and ZnO, 2.5 eV. Three changes of channel on silica were 0.95 eV off, against 0.57. Six conduction edges by internal photoemission were from 0.4 eV too low to 1.4 eV too high. These figures are from before hydrogen was tethered to the anions in the melt. The channel's gap, which the barrier for electrons subtracts, is unchecked, as are the density, the permittivity and the bonds.", "properties": {}}, "known_limit": "Where our DFT code holds a lanthanide's 4f shell in the core, it uses pslibrary's PAW files with an added f projector. That projector was set by agreement with VASP, so a repeat in VASP isn't wholly independent.", "caveats": ["The barriers rest on the dipoles of the film's faces, which the potential and the assumed amount of hydrogen set, and the standard errors leave that out. The potential feels no long-range field, and nothing keeps a film unpolarised. So a stack's barriers are for the film's middle, between faces whose own can differ by 2 eV. An insulator that is grown on a sheet may meet it quite differently, and its screening of the sheet's gap isn't included.", "A stack has a gap if r²SCAN gives it over 0.3 eV at its one k-point. The others are averaged in, and the mean is unsound if they are the majority.", "The learned potential treated Dy as Y. DFT has Dy with its 4f shell in the core, so the edges leave out any 4f levels.", "By our own rule, a cell is partly crystallised if its cations' strongest Bragg peak is over half a perfect crystal's. Glassy ones have 0.15 to 0.4 of it, and some lie between.", "The hybrid's gaps of these glasses can miss those of real films by about 2 eV either way. Silica's is 9.9 eV against a measured 8.9 (Afanas'ev and Stesmans, 2000).", "The quick quench leaves defects in some films, such as molecules of water, or silicon with under four anions."], "this_stack": {"electron_barrier_ev": 3.85, "hole_barrier_ev": -0.204, "r2scan_gap_at_one_k_point_ev": 0.822}, "mean_of_all_stacks": {"electron_barrier_ev": 3.401, "hole_barrier_ev": 0.244, "percent_with_a_gap": 100.0}, "partly_crystallised": false, "strongest_bragg_peak_of_the_cations": 0.335, "closest_pair_across_without_hydrogen": {"atoms": "S–O", "angstrom": 2.83}, "hydrogens_on_no_anion": 0, "oxygens_with_two_or_more_hydrogens": 0, "quench_ps": 14.1, "structure_from_learned_potential": {"lattice_angstrom": [[11.0, 0.0, 0.0], [-5.5, 9.526, 0.0], [0.0, 0.0, 24.971]], "sites_fractional": [["Mo", 0.1632, 0.6471, 0.0629], ["S", 0.8279, 0.3125, 0.0004], ["S", 0.8305, 0.3125, 0.1253], ["Mo", 0.3297, 0.9791, 0.0636], ["S", 0.9957, 0.6452, 0.0007], ["S", 0.9966, 0.6465, 0.1253], ["Mo", 0.1626, 0.1455, 0.0622], ["S", 0.8285, 0.8122, 0.002], ["S", 0.8329, 0.8147, 0.1248], ["Mo", 0.3274, 0.4771, 0.0636], ["S", 0.9952, 0.1454, 0.0001], ["S", 0.9976, 0.1475, 0.1247], ["Mo", 0.4956, 0.8149, 0.0645], ["S", 0.1635, 0.4801, 0.0005], ["S", 0.1591, 0.4785, 0.124], ["Mo", 0.4943, 0.3099, 0.0646], ["S", 0.1638, 0.9788, 0.0005], ["S", 0.1628, 0.9804, 0.1252], ["Mo", 0.6628, 0.6448, 0.0648], ["S", 0.331, 0.313, 0.0006], ["S", 0.3266, 0.3092, 0.1252], ["Mo", 0.8293, 0.9808, 0.0632], ["S", 0.4966, 0.6473, 0.0037], ["S", 0.4944, 0.6456, 0.126], ["Mo", 0.6624, 0.1459, 0.0634], ["S", 0.3307, 0.8134, 0.0013], ["S", 0.3282, 0.8125, 0.1261], ["Mo", 0.8288, 0.478, 0.0635], ["S", 0.4956, 0.1459, 0.0015], ["S", 0.4962, 0.145, 0.1265], ["Mo", 0.9981, 0.813, 0.0629], ["S", 0.6585, 0.4756, 0.0034], ["S", 0.6626, 0.4781, 0.1268], ["Mo", 0.9948, 0.3117, 0.0622], ["S", 0.6611, 0.9783, 0.0013], ["S", 0.6637, 0.9813, 0.126], ["O", 0.889, 0.3202, 0.3336], ["Dy", 0.5374, 0.3218, 0.3274], ["O", 0.394, 0.473, 0.6865], ["Dy", 0.0307, 0.7913, 0.3838], ["O", 0.6888, 0.0402, 0.3186], ["O", 0.726, 0.4896, 0.3775], ["O", 0.5916, 0.9841, 0.7608], ["O", 0.2922, 0.4316, 0.2276], ["O", 0.0695, 0.9476, 0.4427], ["O", 0.3648, 0.786, 0.8515], ["O", 0.6059, 0.6743, 0.5627], ["Dy", 0.7483, 0.8965, 0.5926], ["Dy", 0.5648, 0.4765, 0.8562], ["O", 0.1378, 0.7279, 0.5418], ["O", 0.2214, 0.6618, 0.7554], ["O", 0.8391, 0.9084, 0.5076], ["Dy", 0.7435, 0.5792, 0.5887], ["O", 0.3259, 0.7177, 0.629], ["Dy", 0.3554, 0.2306, 0.5679], ["O", 0.8921, 0.8081, 0.6003], ["O", 0.9883, 0.1339, 0.3624], ["Al", 0.6904, 0.6255, 0.3629], ["O", 0.3345, 0.9455, 0.2606], ["O", 0.163, 0.2204, 0.4836], ["O", 0.3109, 0.9472, 0.6824], ["Dy", 0.027, 0.4247, 0.7321], ["Al", 0.9007, 0.6439, 0.7081], ["O", 0.9172, 0.539, 0.7573], ["O", 0.8327, 0.2303, 0.6974], ["O", 0.7491, 0.0976, 0.5732], ["Dy", 0.4106, 0.5742, 0.6094], ["O", 0.714, 0.0316, 0.4496], ["Dy", 0.3836, 0.5581, 0.384], ["O", 0.0808, 0.5453, 0.8559], ["O", 0.3525, 0.9774, 0.4834], ["Dy", 0.6163, 0.4408, 0.4574], ["O", 0.4888, 0.7018, 0.7716], ["Al", 0.8015, 0.2, 0.2815], ["O", 0.8066, 0.9208, 0.8002], ["O", 0.7226, 0.631, 0.8021], ["Dy", 0.416, 0.8052, 0.7095], ["O", 0.0765, 0.657, 0.4311], ["O", 0.2419, 0.1645, 0.7104], ["O", 0.0599, 0.4079, 0.5405], ["O", 0.4155, 0.7098, 0.3078], ["Dy", 0.2878, 0.7543, 0.4722], ["O", 0.6256, 0.8145, 0.6745], ["O", 0.6518, 0.0743, 0.8672], ["O", 0.4446, 0.7897, 0.4103], ["O", 0.7253, 0.3102, 0.4698], ["O", 0.7025, 0.8153, 0.2379], ["Dy", 0.0593, 0.9402, 0.6581], ["O", 0.9279, 0.0509, 0.6494], ["Dy", 0.8577, 0.9621, 0.3009], ["Dy", 0.4542, 0.9139, 0.338], ["Dy", 0.7356, 0.1984, 0.3983], ["Dy", 0.6511, 0.2891, 0.6481], ["O", 0.0341, 0.7098, 0.6603], ["Dy", 0.956, 0.0854, 0.4516], ["Dy", 0.6132, 0.8071, 0.4753], ["O", 0.1821, 0.9997, 0.5826], ["O", 0.4597, 0.2515, 0.4957], ["O", 0.2917, 0.5389, 0.4662], ["Dy", 0.9432, 0.4754, 0.4855], ["O", 0.6864, 0.2608, 0.2579], ["Dy", 0.7856, 0.0107, 0.7213], ["Dy", 0.2092, 0.8118, 0.8124], ["Dy", 0.8757, 0.547, 0.8423], ["O", 0.1648, 0.3632, 0.7685], ["O", 0.239, 0.9393, 0.3541], ["O", 0.4261, 0.4186, 0.7876], ["O", 0.4836, 0.8552, 0.5304], ["O", 0.4286, 0.3424, 0.397], ["O", 0.5201, 0.142, 0.3751], ["Dy", 0.5923, 0.6033, 0.7275], ["O", 0.8289, 0.602, 0.5057], ["O", 0.2921, 0.392, 0.5645], ["O", 0.3446, 0.0322, 0.7909], ["O", 0.7329, 0.548, 0.6802], ["Dy", 0.3011, 0.566, 0.8155], ["Al", 0.026, 0.3143, 0.3685], ["O", 0.9189, 0.8101, 0.7291], ["Dy", 0.1563, 0.2439, 0.2791], ["Al", 0.237, 0.0177, 0.2916], ["O", 0.1052, 0.4312, 0.656], ["O", 0.0707, 0.9983, 0.2789], ["O", 0.9995, 0.7846, 0.8341], ["Dy", 0.0069, 0.8388, 0.5228], ["O", 0.1928, 0.4026, 0.3414], ["O", 0.6031, 0.6366, 0.4214], ["O", 0.8499, 0.4246, 0.6005], ["Al", 0.8736, 0.8057, 0.7976], ["Dy", 0.5756, 0.1591, 0.7997], ["O", 0.5577, 0.5468, 0.313], ["O", 0.531, 0.2224, 0.7217], ["O", 0.4831, 0.6234, 0.8799], ["Dy", 0.0841, 0.5832, 0.6094], ["Dy", 0.3145, 0.1196, 0.4319], ["O", 0.9281, 0.1664, 0.2531], ["Dy", 0.4891, 0.6317, 0.2506], ["Dy", 0.3256, 0.906, 0.5913], ["Al", 0.3521, 0.0933, 0.7235], ["O", 0.972, 0.3131, 0.4343], ["Dy", 0.5893, 0.8618, 0.8359], ["Al", 0.2944, 0.3384, 0.7348], ["O", 0.3345, 0.202, 0.2873], ["O", 0.6676, 0.3557, 0.844], ["O", 0.5477, 0.3898, 0.6041], ["Al", 0.1957, 0.3873, 0.5068], ["Dy", 0.9381, 0.2494, 0.6125], ["O", 0.4981, 0.1212, 0.5927], ["O", 0.7639, 0.5953, 0.9068], ["O", 0.8384, 0.7862, 0.3513], ["Dy", 0.5883, 0.0993, 0.5156], ["H", 0.2389, 0.4426, 0.1991], ["H", 0.7484, 0.8338, 0.2035], ["H", 0.6447, 0.2342, 0.223], ["H", 0.3611, 0.9591, 0.2235], ["H", 0.8062, 0.6924, 0.9167], ["H", 0.4639, 0.6364, 0.9166], ["H", 0.6775, 0.12, 0.9014], ["H", 0.0992, 0.5431, 0.8936]]}, "structure_after_r2scan": {"lattice_angstrom": [[11.0, 0.0, 0.0], [-5.5, 9.526, 0.0], [0.0, 0.0, 24.971]], "sites_fractional": [["Mo", 0.1387, 0.6103, 0.0634], ["S", 0.8048, 0.2765, 0.0006], ["S", 0.8056, 0.277, 0.1259], ["Mo", 0.3052, 0.9432, 0.0636], ["S", 0.9721, 0.6097, 0.0003], ["S", 0.9719, 0.6101, 0.1257], ["Mo", 0.1381, 0.1095, 0.0634], ["S", 0.8048, 0.778, 0.0019], ["S", 0.8084, 0.7774, 0.1254], ["Mo", 0.3042, 0.4423, 0.0646], ["S", 0.9713, 0.1093, 0.0008], ["S", 0.9724, 0.1106, 0.1265], ["Mo", 0.4723, 0.7782, 0.0643], ["S", 0.1393, 0.4432, 0.001], ["S", 0.136, 0.4428, 0.1256], ["Mo", 0.4714, 0.2766, 0.0646], ["S", 0.1396, 0.9439, 0.0005], ["S", 0.1385, 0.9432, 0.1261], ["Mo", 0.6396, 0.6097, 0.0642], ["S", 0.3058, 0.2774, 0.0015], ["S", 0.3034, 0.275, 0.1268], ["Mo", 0.8055, 0.9445, 0.0641], ["S", 0.4717, 0.6096, 0.0032], ["S", 0.4726, 0.6109, 0.1267], ["Mo", 0.6387, 0.1104, 0.0635], ["S", 0.3062, 0.7772, 0.001], ["S", 0.3044, 0.7765, 0.1265], ["Mo", 0.8049, 0.4433, 0.0632], ["S", 0.4717, 0.1109, 0.0013], ["S", 0.472, 0.1094, 0.1265], ["Mo", 0.9733, 0.777, 0.0629], ["S", 0.636, 0.4419, 0.0017], ["S", 0.6396, 0.4431, 0.1269], ["Mo", 0.9712, 0.276, 0.0633], ["S", 0.6384, 0.9432, 0.0011], ["S", 0.6392, 0.9453, 0.1267], ["O", 0.8969, 0.3292, 0.3326], ["Dy", 0.5389, 0.3296, 0.332], ["O", 0.4069, 0.4923, 0.683], ["Dy", 0.0373, 0.7999, 0.3834], ["O", 0.6966, 0.0458, 0.3195], ["O", 0.7291, 0.4959, 0.3806], ["O", 0.6021, 0.9987, 0.7591], ["O", 0.291, 0.4372, 0.2281], ["O", 0.07, 0.9552, 0.442], ["O", 0.3675, 0.8023, 0.8492], ["O", 0.6143, 0.6837, 0.5646], ["Dy", 0.7532, 0.9072, 0.5932], ["Dy", 0.576, 0.4944, 0.8517], ["O", 0.1379, 0.7288, 0.5396], ["O", 0.2297, 0.6761, 0.7532], ["O", 0.8436, 0.924, 0.5085], ["Dy", 0.7559, 0.5868, 0.5932], ["O", 0.3308, 0.7283, 0.6288], ["Dy", 0.3695, 0.2394, 0.5727], ["O", 0.8989, 0.8235, 0.5998], ["O", 0.9977, 0.146, 0.3605], ["Al", 0.6964, 0.6334, 0.3662], ["O", 0.3447, 0.9582, 0.2616], ["O", 0.1684, 0.2293, 0.4803], ["O", 0.312, 0.9558, 0.6798], ["Dy", 0.0357, 0.4367, 0.7313], ["Al", 0.9165, 0.6663, 0.7085], ["O", 0.9338, 0.5604, 0.757], ["O", 0.8467, 0.2428, 0.6974], ["O", 0.7439, 0.1189, 0.5829], ["Dy", 0.4146, 0.5886, 0.6066], ["O", 0.7168, 0.0427, 0.4501], ["Dy", 0.3912, 0.5655, 0.3861], ["O", 0.0891, 0.5578, 0.8541], ["O", 0.3552, 0.9815, 0.4819], ["Dy", 0.6238, 0.4502, 0.4619], ["O", 0.4952, 0.7201, 0.7708], ["Al", 0.8074, 0.205, 0.2821], ["O", 0.8139, 0.9332, 0.7996], ["O", 0.7366, 0.6487, 0.8015], ["Dy", 0.4234, 0.8211, 0.7077], ["O", 0.0793, 0.6633, 0.4305], ["O", 0.2595, 0.1858, 0.7045], ["O", 0.0672, 0.4117, 0.5407], ["O", 0.421, 0.7199, 0.3085], ["Dy", 0.2905, 0.7597, 0.4711], ["O", 0.6353, 0.8307, 0.6751], ["O", 0.6606, 0.093, 0.8648], ["O", 0.4523, 0.796, 0.4108], ["O", 0.731, 0.3202, 0.4716], ["O", 0.7051, 0.8151, 0.2382], ["Dy", 0.0693, 0.954, 0.6558], ["O", 0.9372, 0.0619, 0.6487], ["Dy", 0.8611, 0.9671, 0.3015], ["Dy", 0.4624, 0.9249, 0.3411], ["Dy", 0.7435, 0.2133, 0.3993], ["Dy", 0.6663, 0.2672, 0.6392], ["O", 0.04, 0.7226, 0.6569], ["Dy", 0.9612, 0.0936, 0.4499], ["Dy", 0.6192, 0.8165, 0.4761], ["O", 0.186, 0.0079, 0.5794], ["O", 0.4627, 0.2559, 0.4976], ["O", 0.2978, 0.5473, 0.4673], ["Dy", 0.9499, 0.4858, 0.4876], ["O", 0.6906, 0.263, 0.2579], ["Dy", 0.7962, 0.0241, 0.7209], ["Dy", 0.2131, 0.8272, 0.8079], ["Dy", 0.8848, 0.5593, 0.8408], ["O", 0.1787, 0.3803, 0.7661], ["O", 0.2463, 0.9478, 0.3552], ["O", 0.4397, 0.4367, 0.7836], ["O", 0.4882, 0.8614, 0.5303], ["O", 0.4314, 0.3516, 0.3997], ["O", 0.5264, 0.1511, 0.3766], ["Dy", 0.6009, 0.625, 0.7259], ["O", 0.8348, 0.611, 0.5071], ["O", 0.3023, 0.3978, 0.564], ["O", 0.3551, 0.0482, 0.7863], ["O", 0.7486, 0.5863, 0.6823], ["Dy", 0.308, 0.583, 0.8139], ["Al", 0.0335, 0.3267, 0.3689], ["O", 0.9536, 0.8365, 0.7329], ["Dy", 0.1583, 0.2479, 0.2824], ["Al", 0.2438, 0.0263, 0.2932], ["O", 0.116, 0.4419, 0.6558], ["O", 0.0757, 0.0033, 0.2799], ["O", 0.0062, 0.7979, 0.8387], ["Dy", 0.0069, 0.8451, 0.5225], ["O", 0.2003, 0.4139, 0.3421], ["O", 0.6093, 0.6437, 0.4244], ["O", 0.8621, 0.4389, 0.6004], ["Al", 0.8878, 0.8241, 0.7985], ["Dy", 0.5857, 0.1757, 0.7942], ["O", 0.5606, 0.5548, 0.317], ["O", 0.5452, 0.2258, 0.714], ["O", 0.4939, 0.6416, 0.8776], ["Dy", 0.0894, 0.5914, 0.6092], ["Dy", 0.3123, 0.13, 0.4354], ["O", 0.933, 0.1709, 0.2521], ["Dy", 0.4911, 0.6345, 0.2543], ["Dy", 0.322, 0.908, 0.589], ["Al", 0.3637, 0.1079, 0.7182], ["O", 0.9758, 0.3215, 0.4342], ["Dy", 0.5949, 0.8799, 0.8338], ["Al", 0.3076, 0.357, 0.731], ["O", 0.3388, 0.2107, 0.2888], ["O", 0.6757, 0.3697, 0.8415], ["O", 0.5708, 0.3878, 0.6043], ["Al", 0.2041, 0.3937, 0.507], ["Dy", 0.9562, 0.2582, 0.6121], ["O", 0.4924, 0.1176, 0.5893], ["O", 0.7694, 0.6016, 0.909], ["O", 0.8424, 0.7939, 0.3526], ["Dy", 0.5848, 0.1035, 0.5128], ["H", 0.2235, 0.4616, 0.2149], ["H", 0.7592, 0.8183, 0.2074], ["H", 0.6184, 0.2031, 0.2332], ["H", 0.3703, 0.9705, 0.2244], ["H", 0.8212, 0.7025, 0.9113], ["H", 0.4722, 0.6544, 0.9138], ["H", 0.685, 0.1527, 0.8956], ["H", 0.1152, 0.5691, 0.8915]]}, "definitions": "The barrier for holes is the channel's valence edge less the insulator's, and that for electrons is the insulator's conduction edge less the channel's. By our own rule, the glass's valence edge passes over one filled level for every 20 anions, which in oxides usually puts it 0.2 to 0.7 eV under the highest, and with nitrogen can put it further. Its conduction edge passes over up to as many empty levels that are spread over fewer than ten atoms.", "run_times": ["r²SCAN and HSE06 on the channel in our DFT code, 2 runs (3 to 12 atoms): 8 to 30 s each on 16 vCPUs (AMD EPYC, Intel Xeon).", "melt, quench and vibrations of the glass with PET-MAD, 6 runs (100 atoms): 2,158 to 2,478 s each on 4 vCPUs (AMD EPYC).", "r²SCAN relaxation of the glass in our DFT code, 6 runs (100 atoms): 211 to 619 s each on 16 vCPUs (AMD EPYC).", "levels of the glass in our DFT code, once with HSE06 and twice with dielectric-dependent PBE0, 6 runs (100 atoms): 226 to 355 s each on 16 vCPUs (AMD EPYC, Intel Xeon).", "melt and quench of the film with PET-MAD, 16 runs (122 atoms): 1,691 to 2,180 s each on 4 vCPUs (AMD EPYC).", "relaxation of the sheet on the film with PET-MAD and D3, 16 runs (158 atoms): 403 to 738 s each on 4 vCPUs (AMD EPYC).", "r²SCAN+rVV10 relaxation of the stack in our DFT code, 15 runs (158 atoms): 76 to 154 s each on 16 vCPUs (AMD EPYC, Intel Xeon).", "r²SCAN+rVV10 relaxation of the stack in our DFT code, with no result as it stopped with an error, 2 runs: 87 to 173 s each on 16 vCPUs (AMD EPYC)."]}